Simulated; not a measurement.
{"formula": "Na3NiOs2O9", "space_group": "P-3m1", "property": "orbital make-up of the electronic states", "method": {"name": "r²SCAN+U (U = 2.4 eV on Ni), with Löwdin's projections of the states", "program": "our DFT code", "known_error": "In our tests on eleven compounds of Cr to Ni, VASP's U, which acts on other orbitals than our DFT code's, gave the d states 1 to 9 points more of the valence edge, in one made the lowest empty state another band's, and moved the d states' centre up by up to 0.4 eV and the anion's p down by up to 0.6 in the five where those were compared, while another choice of orbitals often changes a share by 10 to 60% of itself."}, "notes": ["Our DFT code projects the states on free atoms' orbitals, made orthogonal by Löwdin's method, and our own script averages over energy, so counts and shares are approximate.", "A shell's centre is the mean energy of the middle 80% of its filled states, over all its element's atoms, and its marks are the means around their 10% and 90% points. Its count includes its share of the bonds, so a formally empty shell has one too.", "What a shell has below the lowest energy that is counted, as in the 2s bands of N, O and F, is left out, so its count can be short.", "Energies are from the Fermi level, and states are counted down to −12 eV. A shell may have gaps between its marks, so its centre is a mean and needn't be a level. Weight in a distant band can pull a mark far out, and the centre too.", "The U lowers the filled states of the shell that it acts on and raises the empty ones, so these figures depend on its size.", "Densities of states are of both spins, and are converged to about 5%, except beside narrow peaks and in dips. Those at the Fermi level are averaged over about 0.1 eV, so beside a steep edge they take in its tail.", "The rest of the states lies in shells that aren't named, such as most elements' outer s, or in no orbital, as between the atoms. Most metals' empty p shells aren't projected on, so their neighbours' counts and shares take in part of that weight.", "These states are calculated without spin–orbit coupling, which would split Os 5d.", "The remaining notes are on the crystal's structure and ground state.", "A non-collinear magnetic order, of which none was calculated, may be lower.", "r²SCAN+U can choose the wrong magnetic order, or give one to a crystal that really has none."], "caution": "The crystal's structure or ground state is in some doubt; see the notes after the results.", "structure": {"cell": {"a": 5.412, "c": 6.7}, "sites": [["Na", "1a", 0, 0, 0], ["Na", "2d", "1/3", "2/3", 0.3491], ["Ni", "1b", 0, 0, 0.5], ["Os", "2d", "1/3", "2/3", 0.8302], ["O", "3e", 0.5, 0, 0], ["O", "6i", 0.171, 0.829, 0.6789]], "relaxed_in": "r²SCAN+U (U = 2.4 eV on Ni)", "starting_structure": "a calculated one from the Alexandria database"}, "values": {"filled_shells": {"Ni 3d": {"electrons_per_atom": 8.1, "centre_eV": -3.93, "lower_mark_eV": -6.7, "upper_mark_eV": -1.9}, "Os 5d": {"electrons_per_atom": 5.0, "centre_eV": -6.23, "lower_mark_eV": -8.6, "upper_mark_eV": -1.0}, "O 2p": {"electrons_per_atom": 4.9, "centre_eV": -4.18, "lower_mark_eV": -7.7, "upper_mark_eV": -1.8}}, "states_at_the_fermi_level_per_eV_per_atom": 0.18, "mean_states_per_eV_per_atom_in_ranges_from_the_fermi_level": {"−1.5 to 0 eV": 0.13, "−0.3 to 0 eV": 0.32, "0 to 0.3 eV": 0.28, "0 to 1.5 eV": 0.4}, "shares_at_the_fermi_level_percent": {"O 2p": 50, "Os 5d": 45, "Ni 3d": 2, "the rest": 4}, "states_at_the_fermi_level_per_eV_per_atom_of_its_element": {"Ni 3d": 0.051, "Os 5d": 0.59, "O 2p": 0.15}}, "ground_state": {"method": "r²SCAN+U", "program": "our DFT code", "energy_above_hull_meV_per_atom": 48, "magnetic_order": "antiferromagnetic"}, "notes_on_the_results": {"notes": ["Within 1.5 eV of the Fermi level the density of states, per eV and atom and averaged over about 0.1 eV, is highest (0.86) at +1.10 eV. It stays above half of that from +0.68 to +1.18 eV. Unaveraged, it is under 0.002, as in a gap or a very light band, from about −1.48 to −0.73 eV.", "The remaining notes are on the crystal's structure and ground state.", "In its magnetic order, a distortion strains the crystal by up to 0.2% and shifts atoms by up to 0.03 Å, which is averaged out in the structure that is given.", "The electrons with a U may settle in several states, and this is the lowest that a search found in this cell.", "The crystal comes out as a metal with its U, which suits insulators: a U favours moments, and an order of charges or orbitals that would open a gap can be missed.", "Spin–orbit coupling takes the ground state's density of states at the Fermi level from 0.18 to 0.27 per eV per atom."]}, "run_times": {"this_property": ["Our DFT code, r²SCAN+U single point with density of states (30 atoms, 168 k-points, 840-point k-mesh for the density of states, spin-polarised): 3.1 min on 16 vCPUs (Intel Xeon)."]}}